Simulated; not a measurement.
{"formula": "Ba2SrSnO", "space_group": "Imma", "property": "surface energy and work function", "of": {"face": "(1 2 1)", "termination": "BaSr, with Ba2Sn2O2 at 1.79 Å beneath it as cut"}, "method": {"name": "r²SCAN+rVV10 on a slab", "program": "dft", "known_error": "In our r²SCAN tests, work functions were 0.2 eV too low on average and up to 0.7 (37 faces of 16 crystals), and five elements' mean surface energies within 21% of measurement; compounds' are untested."}, "notes": ["The surface stress is rough: in our test on one face of a metal, it went from 0.8 to 1.9 N/m with the mesh and the thickness.", "The cut parts a slightly buckled plane of atoms, and a face that ends in the whole plane can have very different values.", "The cut breaks 9.8 Ba–Sn (3.71 to 3.81 Å), 4.9 Sr–Sn (3.82 to 4.05 Å), 2.5 Ba–O (2.70 Å) and 2.5 Sr–O (2.62 Å) bonds per nm², for the two new faces together.", "The slab is bare and stoichiometric. A learned potential (PET-OMat) chose its cut and starting positions, from which r²SCAN+rVV10 relaxed it, with its middle held. A reconstruction may have been missed, and no other thickness was tried.", "The values leave out spin–orbit coupling."], "caution": "The crystal's structure or ground state is in some doubt; see the notes after the results.", "values": {"surface_energy_J_per_m2": 0.7, "work_function_eV": 1.77, "tensile_surface_stress_averaged_over_directions_N_per_m": 0.7, "outer_atoms_move_out_from_slab_middle_A": {"Sr": -0.36, "Ba": -0.22}}, "structure": {"cell": {"a": 7.627, "b": 10.451, "c": 7.654}, "sites": [["Ba", "8g", 0.25, 0.0105, 0.25], ["Sr", "4e", 0, 0.25, 0.9766], ["Sn", "4e", 0, 0.25, 0.5057], ["O", "4a", 0, 0, 0]], "relaxed_in": "r²SCAN+rVV10", "starting_structure": "a calculated one, made by putting other elements into a structure from the Materials Project or the Crystallography Open Database and relaxing it with the learned potential PET-OMat", "slab": {"atoms": 30, "thickness_A": 11.3, "surface_cell": {"a": 7.52, "b": 10.81, "gamma": 89.9}}}, "ground_state": {"method": "r²SCAN+rVV10", "program": "dft", "energy_above_hull_meV_per_atom": 24, "magnetic_order": "none"}, "notes_on_the_results": {"notes": ["Another cut of this face gives 0.86 J/m².", "The remaining notes are on the crystal's structure and ground state.", "The ground state's bands, in r²SCAN+rVV10, touch or overlap only slightly, and that functional can close a real gap."]}, "run_times": {"this_property": ["The learned potential PET-OMat, first guess at the structure, which DFT may not use (10 atoms): 7 s on 4 vCPUs (AMD EPYC).", "The learned potential PET-OMat, screening and relaxations of candidate slabs, 3 runs (at most 112 atoms): from 70 s (1 face) to 7.1 min (12 faces) on 16 vCPUs (AMD EPYC), summing to 10 min.", "r²SCAN+rVV10 relaxation in a fixed cell, 6 runs (cell with vacuum): from 99 s (30 atoms, 25 k-points, 4 steps) to 11 min (60 atoms, 15 k-points, 7 steps) on 16 vCPUs (Intel Xeon), summing to 25 min.", "r²SCAN+rVV10 single point, 11 runs: from 38 s (10 atoms, 704 k-points) to 4.2 min (60 atoms, 40 k-points, cell with vacuum) on 16 vCPUs, summing to 23 min.", "Together these used 15 vCPU-hours.", "These runs were for 6 cuts of its faces together."]}}